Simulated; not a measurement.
{"formula": "Sc2AuGe2", "space_group": "P4/mbm", "property": "relaxed structure and formation energy", "method": {"name": "r²SCAN", "program": "dft", "known_error": "On alloys and other crystals with few anions or none in our tests, it missed measured formation enthalpies by 0.05 eV per atom and volumes by 1.5% on average. Its competing phases and elements may have used any of our builds. Put on one zero, their energies agreed within 0.13 meV per atom in nine of ten, but about one magnetic run in fifty ended in another state."}, "notes": ["A learned potential took the relaxation's first steps, and DFT finished it. No distortion of lower symmetry was looked for, except any that an order of spins or orbitals brings, so the crystal may be unstable against one.", "The values with spin–orbit coupling rest on a further run, with no atom moved. All the others leave it out.", "The hull is built from a list of measured and predicted phases of these elements, in the same method. Most of those were relaxed by a learned potential and then loosely by DFT, which in a few left the potential's cell as it was.", "In our tests the cohesive energies of 22 transition metals missed by 0.4 eV per atom on average, and a compound carries its elements' errors in proportion.", "The states at the Fermi level are averaged over about 0.1 eV.", "The formation energy is relative to hcp Sc (ferromagnetic in r²SCAN, unlike the real metal; the moments lower that metal by about 40 meV per Sc atom), fcc Au and diamond Ge.", "Our list of phases has no other structure of this formula, so none was compared."], "values": {"formation_energy_eV_per_atom": -0.785, "energy_above_hull_meV_per_atom": 44, "cohesive_energy_eV_per_atom": 4.63, "band_gap_eV": 0.0, "states_at_fermi_level_per_eV_per_atom": 0.46, "unenhanced_sommerfeld_coefficient_mJ_per_K2_per_mol_of_atoms": 1.09, "density_g_per_cm3": 7.77, "volume_Å3_per_atom": 18.47, "magnetic_order": "none", "formation_energy_with_spin_orbit_eV_per_atom": -0.795, "band_gap_with_spin_orbit_eV": 0.0, "states_at_fermi_level_with_spin_orbit_per_eV_per_atom": 0.46, "dimensions_of_bonding": 3, "is_polar": false, "nearest_neighbours_Å": {"Ge–Ge": 2.49, "Au–Ge": 2.65, "Sc–Ge": 2.76}, "neighbours": {"Sc": "6 Ge (2 at 2.76 and 4 at 2.89 Å), 4 Au at 3.21 Å and 5 Sc (1 at 3.31 and 4 at 3.54 Å)", "Au": "4 Ge at 2.65 Å and 8 Sc at 3.21 Å [cuboctahedron]", "Ge": "1 Ge at 2.49 Å, 2 Au at 2.65 Å and 6 Sc (2 at 2.76 and 4 at 2.89 Å)"}, "lowest_mixture_of_other_formulas": [{"formula": "ScAuGe", "space_group": "P6_3mc", "share_of_atoms": 0.6, "formation_energy_eV_per_atom": -0.786, "structure_is_from": "the Materials Project"}, {"formula": "ScGe", "space_group": "Cmcm", "share_of_atoms": 0.4, "formation_energy_eV_per_atom": -0.895, "structure_is_from": "the Materials Project"}], "energy_above_that_mixture_meV_per_atom": 44}, "structure": {"cell": {"a": 6.768, "c": 4.032}, "sites": [["Sc", "4g", 0.173, 0.673, 0], ["Au", "2b", 0, 0, 0.5], ["Ge", "4h", 0.37, 0.87, 0.5]], "relaxed_in": "r²SCAN", "before_relaxation": {"source": "a calculated one from the Alexandria database", "space_group": "P4/mbm", "cell": {"a": 6.831, "c": 4.033}, "sites": [["Sc", "4g", 0.1724, 0.6724, 0], ["Au", "2b", 0, 0, 0.5], ["Ge", "4h", 0.3696, 0.8696, 0.5]]}}, "notes_on_the_results": {"notes": ["No lower state came from starting with parallel or opposed spins."]}, "run_times": {"relaxation_and_ground_state": ["The learned potential PET-MAD, first guess at the structure, which DFT may not use (10 atoms): 11 s on 4 vCPUs (AMD EPYC).", "r²SCAN single point, 9 runs (10 atoms): from 8 s (180 k-points, light settings) to 28 s (180 k-points, spin-polarised, light settings) on 4 vCPUs (AMD EPYC), summing to 2.1 min.", "r²SCAN single point, 3 runs (20 atoms, 96 k-points, spin-polarised, light settings): 12 to 17 s each on 16 vCPUs (AMD EPYC), summing to 42 s.", "r²SCAN relaxation (10 atoms, 192 k-points, 5 steps): 17 s on 4 vCPUs (AMD EPYC).", "r²SCAN single point with band energies (10 atoms, 224 k-points, bands at 138 k-points): 11 s on 16 vCPUs (AMD EPYC).", "r²SCAN single point with density of states (10 atoms, 108 k-points, 864-point k-mesh for the density of states): 19 s on 4 vCPUs (AMD EPYC).", "r²SCAN+SOC single point with density of states (10 atoms, 108 k-points, 864-point k-mesh for the density of states): 18 s on 16 vCPUs (AMD EPYC).", "Together these used 31 vCPU-minutes."]}}